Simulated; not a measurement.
{"formula": "Rb2Cd(SeO3)2", "space_group": "R-3m", "property": "point defect", "of": {"defect": "In on Cd's site"}, "method": {"name": "HSE06 supercell at one k-point, with the atoms held where r²SCAN left them after a search in PBEsol, and corrected for its size", "program": "VASP 6.6.1, with our DFT code for the band gap and the permittivities, and pydefect 0.10.1 for the correction"}, "notes": ["Charges from +1 to −1 were calculated, in a supercell of 66 atoms whose images lie 11.0 Å apart. There, at one mean-value k-point, away from Γ, VASP relaxed ten defect structures with PBEsol, and then, with r²SCAN, the best at each charge that the defect held. A relaxation stops, often at its first step in the second functional, once it is predicted to gain under 4 meV more in the first or 8 meV in the second, and that gain is counted. One that runs out of steps may have up to 50 meV left. The size correction (after Kumagai and Oba) uses a static permittivity of 5.0 to 9.0 by axis.", "Only the nearest neighbours are listed, so longer bonds may be left out.", "The remaining notes are on the crystal's structure and ground state.", "The gap in r²SCAN is typically 20 to 30% too narrow, by our tests."], "caution": "Some of these results are doubtful; see the notes after them.", "structure": {"cell": {"a": 5.756, "c": 19.718}, "sites": [["Rb", "6c", 0, 0, 0.1968], ["Cd", "3a", 0, 0, 0], ["Se", "6c", 0, 0, 0.3732], ["O", "18h", 0.1546, 0.8454, 0.5903]], "relaxed_in": "r²SCAN", "starting_structure": "a measured one from the Crystallography Open Database"}, "values": {"host_band_gap_eV": 5.45, "stable_charges": [1, -1], "transition_levels": [{"charges": "+1/-1", "above_valence_band_eV": 3.96, "below_conduction_band_eV": 1.49}]}, "ground_state": {"method": "r²SCAN", "program": "our DFT code", "energy_above_hull_meV_per_atom": 0, "magnetic_order": "none"}, "notes_on_the_results": {"notes": ["VASP then ran HSE06 on three of the defect's structures and on the perfect cell, with the atoms held. Those are the states that were stable in r²SCAN or might become so, and the hybrid hasn't tested any other charge. The valence-band top is the perfect cell's highest level, moved by r²SCAN's step from its k-point to the true top, and the gap of 5.4 eV is HSE06's by our DFT code.", "As the Fermi level rises through the gap, the defect's charge goes from +1 to −1. (+1/−1) lies 3.96 eV above the valence-band top and 1.49 eV below the conduction-band bottom. It takes more than one electron at once (negative U), and there the charge 0 lies 0.52 eV higher.", "Counting from the valence-band top, the study from r²SCAN's energies, in the same gap, has (+1/−1) at 3.98 eV.", "At a charge of +1, it has 6 O at 2.19 Å, where Cd had 6 O at 2.33 Å. At a charge of −1, it has 6 O at 2.49 to 2.98 Å, where Cd had 6 O at 2.33 Å, and one O atom has moved 0.8 Å away from the defect's site.", "HSE06 often makes so wide a gap too narrow, by a few tenths of an eV or, in the widest, by over 2 eV, so levels may lie further from one edge or both than is given, and one just inside the true gap may be missed."], "on_the_method": {"known_error": "Twenty donors' levels were 0.13 eV from measured ones on average, but the eight deeper than 0.1 eV were 0.3 off and the worst 1.2."}}, "run_times": {"this_property": ["Our DFT code, r²SCAN single point (11 atoms, 4×4×4 k-mesh): 9 s on 4 vCPUs (Intel Xeon).", "Our DFT code, HSE06 single point with band energies (11 atoms, 36 k-points, bands at 3 k-points): 24 s on 16 vCPUs (Intel Xeon).", "Our DFT code, r²SCAN single point with band energies (11 atoms, 108 k-points, bands at 4 k-points): 11 s on 4 vCPUs (Intel Xeon).", "Our DFT code, r²SCAN DFPT Γ-point phonons, permittivity and Born charges with their ground state (11 atoms, 4×4×4 k-mesh, further k-points of its own for the field's response): 36 s on 16 vCPUs (Intel Xeon).", "pydefect, finite-size charge corrections, 11 runs: 2 to 3 s each on 4 vCPUs, summing to 26 s.", "Its runs, timed or not, include those on the perfect crystal, and the semilocal search for the defect's structures."]}}